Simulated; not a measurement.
{"formula": "CaNi5Ga7", "space_group": "Imm2", "property": "optical response and colour of a metal", "method": {"name": "r²SCAN", "program": "dft", "known_error": "In our tests on 21 metals, its reflectance near 633 nm missed the measured one by 4 percentage points in the median, but by 19 to 28 in copper, TiN and AuAl₂, and in an earlier test by 38 in VN."}, "notes": ["The spectrum is that of independent particles, without local fields or spin–orbit coupling. The free electrons' damping isn't calculated, but taken as 0.1 eV. The transitions between bands are smeared by 0.1 eV, and their lifetimes, which would smooth peaks and dips, are left out.", "A reflectance is a flat surface's at normal incidence, and the colour is that of its mirror reflection in daylight. They and ε are means over polarisations. The film is free-standing and has that mean ε, and the sunlight is AM1.5G. The sphere is far smaller than the wavelength, and a value for a range is a mean over photon energy. The dip is the lowest clear local minimum from 390 to 750 nm, and its place is only rough.", "The lowest plasmon is taken as the first energy at which ε₁ rises through zero with an ε₂ under 2, or under 5 if that zero is sharp. The strongest peak of energy loss can lie far higher. Over 8 eV ε₁ often grazes zero, so the plasmon can be many eV wide, and another zero could have counted. Its energy hasn't been tested against measurement."], "structure": {"cell": {"a": 5.036, "b": 8.581, "c": 8.35}, "sites": [["Ca", "2a", 0, 0, 0], ["Ni", "2b", 0, 0.5, 0.2682], ["Ni", "8e", 0.2461, 0.2591, 0.7523], ["Ga", "2a", 0, 0, 0.3536], ["Ga", "2a", 0, 0, 0.6622], ["Ga", "2b", 0, 0.5, 0.7373], ["Ga", "4d", 0, 0.2975, 0.4908], ["Ga", "4d", 0, 0.3428, 0.02]], "relaxed_in": "r²SCAN", "starting_structure": "a calculated one from the Alexandria database"}, "values": {"unscreened_plasma_energy_of_free_electrons_eV": 3.42, "least_unscreened_plasma_energy_over_polarisations_eV": 3.03, "polarisation_of_plasmon_and_onset": "along c", "lowest_plasmon_eV": 15.04, "interband_onset_eV": null, "reflectance_percent": {"450 nm": 47, "550 nm": 49, "633 nm": 56, "650 nm": 58}, "permittivity_at_633_nm": {"ε1": -4.5, "ε2": 15}, "dip_in_reflectance": {"wavelength_nm": 440, "reflectance_percent": 47}, "interband_ε2": {"0.5 eV": 94, "0.75 eV": 64, "1 eV": 47, "1.25 eV": 35, "1.5 eV": 25, "2 eV": 14, "3 eV": 15, "5 eV": 10}, "plasmonic_quality_−ε1/ε2_at_633_nm": 0.3, "colour_CIELAB": {"L*": 76, "a*": 4, "b*": 3, "C*": 5}, "sunlight_absorbed_by_an_opaque_piece_percent": 39, "daylight_through_a_10_nm_film_percent": 31, "width_of_hyperbolic_range_eV": 0.0, "absorption_of_a_small_sphere_in_water_um2_per_um3": {"400 to 700 nm": 16, "700 to 1350 nm": 4.6}, "mean_interband_ε2_from_800_to_2500_nm": 50}, "ground_state": {"method": "r²SCAN", "program": "dft", "energy_above_hull_meV_per_atom": 59, "magnetic_order": "none"}, "notes_on_the_results": {"notes": ["The free electrons' plasma energy is 3.42 eV (3.2 along a, 3.0 along b and 3.9 along c). The plasmon is given for light polarised along c, where the crystal conducts best. That polarisation's ε₁ first rises through zero at 3.03 eV, but with an ε₂ of 12 that is too damped to count as a plasmon. The lowest zero that is sharp, or has little loss, is the plasmon at 15.04 eV.", "For light polarised along c, the ε₂ of the transitions between bands is already over 1 at 0.3 eV, the lowest energy that is looked at, so no onset is given. A clear window, in which it stays under 1 just above the plasmon, is looked for only where the plasmon lies under 5 eV.", "At 633 nm, by axis, ε is 0.62 + 14i along a, −5.0 + 15i along b and −9.2 + 15i along c. Depending on the polarisation, it reflects 48% along a, 57% along b and 64% along c, a contrast of 16 points.", "The absorption of a small sphere of it in water has no strong, clear peak between 0.5 and 5 eV, but rises to 52 μm² per μm³ by 5 eV. The sphere's plasmon needs ε₁ near −3.5 and a small ε₂.", "From 1.92 eV to 3.03 eV, ε₁ is negative for one polarisation and positive for another, and that is the widest of several such stretches. But to count as hyperbolic it has to be larger in size than ε₂ in both, and no such range is 0.05 eV wide. Within that stretch it comes nearest at 2.24 eV, where ε is 4.4 + 13i along a, −0.87 + 14i along b and −4.4 + 13i along c."]}, "run_times": {"this_property": ["r²SCAN single point with independent-particle optics (13 atoms, 360 k-points, 183 bands, k·p interpolation between the k-points): 4.2 min on 4 vCPUs (AMD EPYC)."]}}